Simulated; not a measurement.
{"formula": "Rb2PbMnCl6", "space_group": "Fm-3m", "property": "band gap", "method": {"name": "HSE06, without phonons or spin–orbit coupling, but for the values that name the coupling", "program": "dft", "known_error": "In our tests on 44 magnetic insulators of 3d metals, HSE06 missed the measured gap, mostly an edge of absorption, by 0.7 eV on average, and was usually too wide."}, "notes": ["Whether the gap is direct is judged in the zone of the magnetic cell, which is twice as large as the crystal's primitive cell and folds its bands.", "Excitations within a partly filled d shell can absorb light far below this gap.", "That is with the moments along c, and is only an estimate, since a magnet's band edges may be other states in the two methods.", "The remaining notes are on the crystal's structure and ground state.", "r²SCAN+U+rVV10 can choose the wrong magnetic order, or give one to a crystal that really has none."], "values": {"band_gap_eV": 4.01, "gap_type": "indirect", "least_direct_gap_eV": 4.08, "band_gap_with_spin_orbit_eV": 3.54, "sizes_of_the_largest_moments_within_atomic_spheres_μB": {"Mn": 4.45}}, "structure": {"cell": {"a": 10.62}, "sites": [["Rb", "8c", 0.25, 0.25, 0.25], ["Pb", "4a", 0, 0, 0], ["Mn", "4b", 0.5, 0.5, 0.5], ["Cl", "24e", 0.2643, 0, 0]], "relaxed_in": "r²SCAN+U+rVV10 (U = 1.7 eV on Mn)", "starting_structure": "a calculated one from the Alexandria database"}, "ground_state": {"method": "r²SCAN+U+rVV10", "program": "dft", "energy_above_hull_meV_per_atom": 47, "band_gap_eV": 3.48, "band_gap_with_spin_orbit_eV": 3.01, "magnetic_order": "antiferromagnetic"}, "notes_on_the_results": {"notes": ["The gap with spin–orbit coupling is HSE06's, less the 0.47 eV that the coupling takes from the gap in r²SCAN+U+rVV10 on this structure."]}, "run_times": {"this_property": ["HSE06 single point with band energies (20 atoms, 16 k-points, bands at 2 k-points, spin-polarised): 69 s on 16 vCPUs (Intel Xeon)."]}}